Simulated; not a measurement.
{"formula": "GeS2F12", "space_group": "Pnnm", "property": "orbital make-up of the electronic states", "method": {"name": "r²SCAN+rVV10, with Löwdin's projections of the states", "program": "our DFT code", "known_error": "In our tests on 61 crystals, our DFT code and VASP agreed within 0.05 eV on a centre and 1 point on a share nine times in ten, but another choice of orbitals often changes a share by 10 to 60% of itself, and typically moves a centre by 0.1 eV, or by 0.3 for an early metal's d and 0.7 for a metal's p."}, "notes": ["Our DFT code projects the states on free atoms' orbitals, made orthogonal by Löwdin's method, and our own script averages over energy, so counts and shares are approximate.", "A shell's centre is the mean energy of the middle 80% of its filled states, over all its element's atoms, and its marks are the means around their 10% and 90% points. Its count includes its share of the bonds, so a formally empty shell has one too.", "What a shell has below the lowest energy that is counted, as in the 2s bands of N, O and F, is left out, so its count can be short.", "Energies are from the valence-band top, and states are counted down to −12 eV, or −17 for Ge 4s. A shell may have gaps between its marks, so its centre is a mean and needn't be a level. Weight in a distant band can pull a mark far out, and the centre too.", "The shares of the highest filled and the lowest empty state are means over any states that are degenerate with them. Those within 0.3 eV can differ, since a flatter band nearby can outweigh that state.", "The rest of the states lies in shells that aren't named, such as most elements' outer s, or in no orbital, as between the atoms.", "The remaining notes are on the crystal's structure and ground state.", "In a crystal of molecules, the gap in r²SCAN+rVV10 was typically 35 to 45% narrower than by G₀W₀ in our tests."], "values": {"filled_shells": {"Ge 4s": {"electrons_per_atom": 0.5, "centre_eV": -6.48, "lower_mark_eV": -7.5, "upper_mark_eV": -5.4}, "Ge 4p": {"electrons_per_atom": 0.7, "centre_eV": -3.65, "lower_mark_eV": -4.3, "upper_mark_eV": -2.0}, "S 3p": {"electrons_per_atom": 1.8, "centre_eV": -6.28, "lower_mark_eV": -8.0, "upper_mark_eV": -1.1}, "F 2p": {"electrons_per_atom": 5.3, "centre_eV": -3.12, "lower_mark_eV": -7.0, "upper_mark_eV": -0.7}}, "shares_within_0.3_eV_of_the_valence_band_top_percent": {"F 2p": 83, "S 3p": 6, "the rest": 10}, "shares_within_0.3_eV_of_the_conduction_band_bottom_percent": {"S 3p": 58, "F 2p": 24, "Ge 4s": 6, "the rest": 12}, "shares_of_the_highest_filled_state_percent": {"F 2p": 82, "S 3p": 6, "the rest": 12}, "shares_of_the_lowest_empty_state_percent": {"S 3p": 58, "F 2p": 23, "Ge 4s": 7, "the rest": 12}}, "structure": {"cell": {"a": 7.355, "b": 9.301, "c": 6.091}, "sites": [["Ge", "2a", 0, 0, 0], ["S", "4g", 0.4173, 0.2609, 0], ["F", "4g", 0.1309, 0.1643, 0], ["F", "4g", 0.3883, 0.6757, 0], ["F", "8h", 0.0476, 0.6527, 0.3126], ["F", "8h", 0.1454, 0.9252, 0.2085]], "relaxed_in": "r²SCAN+rVV10", "starting_structure": "a calculated one from the Materials Project"}, "ground_state": {"method": "r²SCAN+rVV10", "program": "our DFT code", "energy_above_hull_meV_per_atom": 0, "magnetic_order": "none"}, "run_times": {"this_property": ["Our DFT code, r²SCAN+rVV10 single point with density of states (30 atoms, 48 k-points, 432-point k-mesh for the density of states): 67 s on 16 vCPUs (Intel Xeon)."]}}